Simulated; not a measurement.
{"film": "amorphous Ga–Zn oxide (Ga:Zn = 2:1)", "defect": "two H in an oxygen vacancy", "method": "Plane-wave PAW DFT in VASP 6.6.1, with the potentials In_d, Ga_d_GW, Zn, O and H, at 450 eV, in a periodic amorphous cell of about 72 metal atoms, made self-consistent at the one k-point (¼, ¼, ¼). Each run begins with a rough one in PBEsol, which in a charged cell gives a BRMIX warning, as it starts from neutral atoms. Every run is a single point at a structure that r²SCAN relaxed in our DFT code, in a cell that a learned potential had quenched. A defect's structure is a minimum from a search about one site. It needn't be the lowest there, nor its charge the stable one. The cell has one defect for about 100 O, and a uniform background cancels any charge. Its O are matched to the perfect film's by the least movement, which also names any vacant site, and a distance from the defect is from the nearest of that site and its H. r²SCAN and LAK are meta-GGAs, and HSE06 is a screened hybrid. A shift is a core electron's binding energy, as XPS sees it, less its element's mean in the perfect cell. An initial-state shift has no hole, and is that of the depth of r²SCAN's 1s level, for the metals too. A shift with the hole comes from the cost in total energy of taking an electron from one atom's O 1s, In 3d, Ga 2p or Zn 2p shell and out of the cell, while the valence electrons relax, without spin, and the atoms and the other core electrons are held. That cost less the 1s level's depth is set against its mean over eight O, or two atoms of that metal, drawn at random from the perfect cell, and the difference is added to the initial-state shift. A defect's cell is aligned with the perfect one on the levels of the half of the atoms that lie furthest from the defect. The atoms described are any hydroxyl's O, the nearest metal to any H on metal and, where electrons are trapped, the nearby metal or pair of metals whose spheres gain most s electrons in r²SCAN. Beside an H, those must also match the metals that hold the electrons in our DFT code. If that leaves no O or no metal, the most changed one is added, which is that within 4 Å whose 1s level the defect moves most, up or down. In, Ga and Zn count as bonded to O within 2.65, 2.35 and 2.5 Å, and to H within 2.45, 2.2 and 2.25, and H to O within 1.3.", "film's_making": "The film is modelled by 8 cubic, periodic and stoichiometric cells of 168 atoms, with no surface and no hydrogen of their own. A learned potential cooled each from a melt, at 10 K/ps from 1,900 to 700 K, at no pressure. r²SCAN relaxed the cells to zero pressure, though a cube keeps a shear stress of about 1 GPa, and aged them: it put a vacancy (neutral, and +2) or a proton at each O, or a hydride beside each metal atom, relaxed, undid that and relaxed again, and kept any form that was over 0.04 eV lower with no O–O or metal–metal bond. A wider search can still find lower ones. A sputtered or ALD film isn't made so, and its structure may differ.", "known_errors": "An initial-state shift can have the wrong sign beside a defect: in our first 450 or so defects, r²SCAN's hole added 0.4 to 1.0 eV at a hydroxyl, and took 0.3 to 1.0 eV from a metal with trapped electrons, 0.2 ± 0.1 from a hydride's metal and 0.1 ± 0.2 from an O beside a vacancy. Beside a charged defect that was alone, with no free carriers, the shifts would be roughly 0.2 eV higher for each positive charge and lower for each negative one, which can be 100% of them, and that isn't added. The few drawn atoms leave the zero of the shifts with a hole unsure by about 0.04 eV, or 8% of a shift of 0.5 eV. In five defects' cells, a cutoff of 600 eV or four k-points moved r²SCAN's shifts by at most 0.01 eV, or 2% of their mean size. Between gases, such shifts were within about 5% of those of PySCF with all electrons, though each metal had only two or three gases. No larger cell was tried, and no second code has repeated a film.", "lab_check": "Against hydroxyls' measured O 1s shifts in eight crystalline hydroxides and oxyhydroxides, r²SCAN's were 14% (0.16 eV) off on average, mostly too small, which passes our bar of 25%. LAK's and HSE06's were 12% off. In amorphous InGaZnO₄, ZnGa₂O₄ and ZnAl₂O₄, seven separations of O 1s from a metal's line, less the same in that metal's own oxide, were 92% (0.23 eV) off in r²SCAN, which misses that bar, though the sources themselves scatter by 0.1 to 0.3 eV. The shifts of metal–metal bonds in GaSe and InSe had the right sign and were 33% too small, but are too few for a test. No shift at a vacancy or a hydride was checked.", "series": "XPS shifts: pairs of H in oxygen vacancies in amorphous Ga–Zn oxide (Ga:Zn = 2:1)", "cell": {"name": "cell 1, site 114", "atoms_with_no_defect": "Ga48 Zn24 O96", "side_Å": 12.83, "film's_density_g/cm³": 5.08}, "charge": "0", "hydrogen_is": "two H on metals", "metals_about_the_vacant_site_in_the_perfect_film": "Ga3", "atoms_within_4_Å_of_the_defect_or_described_below,_by_their_numbers_in_this_cell,_xyz_in_Å": "the vacant site: -0.72 -1.04 -0.33; H 167: 0.00 0.00 0.00; H 168: -0.70 -1.99 -0.62; Ga 45: -0.97 0.89 -0.82; Ga 32: 0.84 -1.86 -0.97; Ga 20: -2.45 -2.67 -0.13; O 86: -1.40 -3.84 0.84; O 147: -2.66 -2.81 -1.93; O 149: -0.15 2.54 -0.71; O 159: 1.15 -0.60 -2.37; O 136: 1.26 -3.33 -1.96; O 84: -2.56 1.09 0.06; Zn 60: 1.68 2.22 -0.10; O 133: 2.06 -1.88 0.48; O 109: -1.55 0.47 -2.60; O 139: -3.29 -1.37 0.92; O 91: 2.77 0.70 -0.60; Zn 58: -1.38 -3.48 -3.27; Ga 30: -2.82 0.27 1.81; O 112: -1.48 1.25 2.68; O 92: 1.40 2.46 1.87; Ga 33: -0.19 -0.31 -3.61; Ga 34: 3.30 -0.47 0.69; O 161: -0.79 -1.90 -4.34; Ga 27: 2.95 0.16 -2.37; O 157: -2.10 -1.18 3.26; Ga 31: -0.45 -4.50 2.29; O 102: -3.93 -3.90 0.53; Ga 1: 2.01 1.37 3.14", "about_this_form": ["The perfect film here is a lower form of the cell, to which the search for this defect led, though the drawn atoms are the first form's."], "atoms": [{"line": "O 1s of atom 102", "is": "the most changed O within 4 Å", "neighbours_(and_how_many_O_each_metal_has)": "Ga at 1.86 Å (4 O), Zn at 1.95 Å (5 O), Ga at 2.03 Å (4 O), Ga at 2.09 Å (5 O)", "from_the_defect_Å": 3.92, "in_the_perfect_film": "Ga at 1.82 Å (4 O), Zn at 1.89 Å (4 O), Ga at 1.95 Å (5 O)", "moved_from_there_Å": 0.17, "initial-state_shift_in_r²SCAN_eV": 0.15, "of_which_the_change_from_the_perfect_film_eV": 0.51, "shift_with_the_hole_eV": {"r²SCAN": 0.13, "LAK": 0.13, "HSE06": 0.14}}, {"line": "Ga 2p of atom 45", "is": "the nearest metal to an H on metal", "neighbours": "O at 1.83, 1.84 and 1.91 Å; H at 1.55 Å; nearest metal Zn at 3.05 Å", "from_the_defect_Å": 1.55, "in_the_perfect_film": "O at 1.82, 1.83, 1.87 and 1.87 Å; nearest metal Ga at 3.06 Å", "moved_from_there_Å": 0.33, "initial-state_shift_in_r²SCAN_eV": 0.18, "of_which_the_change_from_the_perfect_film_eV": -0.25, "shift_with_the_hole_eV": {"r²SCAN": 0.06, "LAK": 0.07, "HSE06": 0.06}}, {"line": "Ga 2p of atom 32", "is": "the nearest metal to an H on metal", "neighbours": "O at 1.82, 1.90 and 1.91 Å; H at 1.58 Å; nearest metal Ga at 3.23 Å", "from_the_defect_Å": 1.58, "in_the_perfect_film": "O at 1.82, 1.86, 1.86 and 1.88 Å; nearest metal Ga at 3.15 Å", "moved_from_there_Å": 0.12, "initial-state_shift_in_r²SCAN_eV": 0.58, "of_which_the_change_from_the_perfect_film_eV": -0.07, "shift_with_the_hole_eV": {"r²SCAN": 0.35, "LAK": 0.37, "HSE06": 0.37}}], "other_atoms_within_4_Å": {"columns": "the atom (and its neighbours), its distance from the defect in Å, its initial-state shift in r²SCAN, and the change in that from the perfect film, in eV", "rows": ["Ga 20 (4 O and 1 H, was 4 O) 1.94 0.42 0.15", "O 86 (Ga3) 2.46 0.07 0.15", "O 147 (Ga2Zn) 2.49 0.15 -0.05", "O 149 (Ga2Zn) 2.64 0.01 -0.36", "O 159 (Ga3) 2.69 0.53 -0.20", "O 136 (Ga2Zn) 2.73 -0.11 -0.47", "O 84 (Ga3) 2.78 0.07 -0.05", "Zn 60 (4 O) 2.79 0.10 -0.09", "O 133 (Ga3) 2.83 0.86 -0.09", "O 109 (Ga3) 2.85 0.60 -0.02", "O 139 (Ga3) 2.88 0.30 0.02", "O 91 (Ga2Zn) 2.92 0.19 -0.13", "Zn 58 (4 O) 3.11 0.36 -0.05", "Ga 30 (5 O) 3.28 0.02 -0.02", "O 112 (Ga2Zn) 3.31 -0.59 -0.06", "O 92 (Ga2Zn) 3.40 0.23 -0.03", "Ga 33 (4 O) 3.40 0.13 -0.07", "Ga 34 (4 O) 3.40 0.12 -0.07", "O 161 (Ga2Zn) 3.72 0.53 0.10", "Ga 27 (4 O) 3.78 -0.03 -0.08", "O 157 (Ga2Zn) 3.85 -0.42 0.01", "Ga 31 (4 O) 3.86 0.16 0.13", "Ga 1 (4 O) 3.97 0.23 -0.07"]}, "initial-state_shifts_in_r²SCAN_of_the_cell's_95_O": {"mean_change_from_the_perfect_film_of_the_15_within_4_Å_eV": -0.04, "greatest_eV": {"here": 0.86, "at_the_same_sites_in_the_perfect_film": 0.95}, "number_over_+0.8_eV": {"here": 1, "at_the_same_sites_in_the_perfect_film": 1}}, "mean_seconds_for_one_hole_on_16_vCPUs,_with_the_last_two_starting_from_r²SCAN's_orbitals": {"the start in PBEsol": 302, "r²SCAN": 366, "LAK": 378, "HSE06": 2448}, "run_times": ["r²SCAN ground state, with core levels and field gradients, in VASP, 2 runs (168 to 169 atoms): 591 to 691 s each on 16 vCPUs (AMD EPYC).", "single points with a core hole in r²SCAN, then LAK, then HSE06, in VASP, 3 runs (169 atoms): 2,929 to 4,405 s each on 16 vCPUs (AMD EPYC, Intel Xeon).", "LAK ground state, with core levels and field gradients, in VASP (169 atoms): 1,097 s on 16 vCPUs (AMD EPYC).", "HSE06 ground state, with core levels and field gradients, in VASP (169 atoms): 4,446 s on 16 vCPUs (AMD EPYC)."]}